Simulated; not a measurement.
{"formula": "Cu2Ag5", "space_group": "I4/mmm", "property": "relaxed structure and formation energy", "method": {"name": "r²SCAN", "program": "dft", "known_error": "On alloys and other crystals with few anions or none in our tests, it missed measured formation enthalpies by 0.05 eV per atom and volumes by 1.5% on average. Its competing phases and elements may have used any of our builds. Put on one zero, their energies agreed within 0.13 meV per atom in nine of ten, but about one magnetic run in fifty ended in another state."}, "notes": ["A learned potential took the relaxation's first steps, and DFT finished it. No distortion of lower symmetry was looked for, except any that an order of spins or orbitals brings, so the crystal may be unstable against one.", "The hull is built from a list of measured and predicted phases of these elements, in the same method. Most of those were relaxed by a learned potential and then loosely by DFT, which in a few left the potential's cell as it was.", "In our tests the cohesive energies of 22 transition metals missed by 0.4 eV per atom on average, and a compound carries its elements' errors in proportion.", "The states at the Fermi level are averaged over about 0.1 eV.", "A label such as Ag1 counts that element's sites, in the structure's order.", "The formation energy is relative to fcc Cu and fcc Ag.", "Our list of phases has no other structure of this formula, so none was compared."], "values": {"formation_energy_eV_per_atom": 0.045, "energy_above_hull_meV_per_atom": 45, "cohesive_energy_eV_per_atom": 3.12, "band_gap_eV": 0.0, "states_at_fermi_level_per_eV_per_atom": 0.27, "unenhanced_sommerfeld_coefficient_mJ_per_K2_per_mol_of_atoms": 0.64, "density_g_per_cm3": 10.12, "volume_Å3_per_atom": 15.62, "magnetic_order": "none", "dimensions_of_bonding": 3, "is_polar": false, "nearest_neighbours_Å": {"Cu–Cu": 2.46, "Cu–Ag": 2.69, "Ag–Ag": 2.87}, "neighbours": {"Cu": "8 Cu (4 at 2.46 and 4 at 2.87 Å) and 4 Ag at 2.69 Å", "Ag1": "12 Ag (4 at 2.87 and 8 at 2.91 Å) [cuboctahedron]", "Ag2": "4 Cu at 2.69 Å and 8 Ag (4 at 2.87 and 4 at 2.92 Å)", "Ag3": "12 Ag (4 at 2.87, 4 at 2.91 and 4 at 2.92 Å) [cuboctahedron]"}, "lowest_mixture_of_other_formulas": [{"formula": "Ag", "share_of_atoms": 0.714}, {"formula": "Cu", "share_of_atoms": 0.286}], "energy_above_that_mixture_meV_per_atom": 45}, "structure": {"cell": {"a": 2.869, "c": 26.568}, "sites": [["Cu", "4e", 0, 0, 0.2761], ["Ag", "2a", 0, 0, 0], ["Ag", "4e", 0, 0, 0.1574], ["Ag", "4e", 0, 0, 0.4214]], "relaxed_in": "r²SCAN", "before_relaxation": {"source": "a calculated one from the Open Quantum Materials Database", "space_group": "I4/mmm", "cell": {"a": 2.89, "c": 27.181}, "sites": [["Cu", "4e", 0, 0, 0.2764], ["Ag", "2a", 0, 0, 0], ["Ag", "4e", 0, 0, 0.1568], ["Ag", "4e", 0, 0, 0.4214]]}}, "notes_on_the_results": {"notes": ["The relaxed crystal is itself among the listed phases, one from OQMD.", "No lower state came from starting with parallel spins."]}, "run_times": {"relaxation_and_ground_state": ["The learned potential PET-MAD, first guess at the structure, which DFT may not use (7 atoms): 12 s on 4 vCPUs (AMD EPYC).", "r²SCAN single point, 5 runs (7 atoms): from 8 s (288 k-points, light settings) to 13 s (784 k-points) on 4 vCPUs (AMD EPYC), summing to 53 s.", "r²SCAN relaxation (7 atoms, 324 k-points, 7 steps): 13 s on 4 vCPUs (AMD EPYC).", "r²SCAN relaxation (7 atoms, 784 k-points, 6 steps): 10 s on 16 vCPUs (AMD EPYC).", "r²SCAN single point with band energies (7 atoms, 400 k-points, bands at 198 k-points): 20 s on 4 vCPUs (AMD EPYC).", "Together these used 9.2 vCPU-minutes."]}}